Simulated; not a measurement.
{"formula": "V2PdPt", "space_group": "Cmmm", "property": "altermagnetism and spin splitting", "method": {"name": "r²SCAN", "program": "dft", "known_error": "Its classing of a given order agreed with a second analysis for all 137 antiferromagnets in our tests, so it is as sure as the calculated order and structure."}, "notes": ["In the calculated order, spins are opposed in all of the V–V pairs at 2.71 Å and in none at 3.84 Å. The real crystal's pattern can be another.", "The values leave out spin–orbit coupling.", "The remaining notes are on the crystal's structure and ground state.", "r²SCAN can give a metal moments that are too large, or that the real one lacks, and can choose the wrong order."], "values": {"is_altermagnet": false, "largest_spin_moment_within_a_sphere_μB": 1.22, "best_other_order_less_best_altermagnet_meV_per_magnetic_atom": -9.1}, "structure": {"cell": {"a": 5.425, "b": 7.725, "c": 2.713}, "sites": [["V", "4e", 0.25, 0.25, 0], ["Pd", "2c", 0.5, 0, 0.5], ["Pt", "2d", 0, 0, 0.5]], "relaxed_in": "r²SCAN", "starting_structure": "a calculated one from the Alexandria database"}, "ground_state": {"method": "r²SCAN", "program": "dft", "energy_above_hull_meV_per_atom": 60, "magnetic_order": "antiferromagnetic"}, "notes_on_the_results": {"notes": ["It isn't an altermagnet, since a translation takes one spin's atoms to the other's, which makes the two spins' bands the same at every k-point. Of the orders that were searched, the best altermagnet lies 9.1 meV per V higher."]}}